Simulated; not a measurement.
{"formula": "Fe3Pt2", "space_group": "P4/mmm", "property": "magnetic moments under pressure", "method": {"name": "r²SCAN, from cells of slightly less and more volume with the shape and atoms relaxed, at 0 K", "program": "dft", "known_error": "In our tests of r²SCAN on three strongly magnetic metals, the net moment's fall with pressure was within 12% of the measured one in two of them, but three times too small in YFe₂, and in 29 crystals whose d ln m/d ln V was 1 or more, another meta-GGA found no magnetic order in half, and typically differed by a factor of two in the rest."}, "notes": ["The values leave out spin–orbit coupling.", "The remaining notes are on the crystal's structure and ground state.", "r²SCAN puts the magnetic metals Cr, Fe and Co too low in energy beside many of their compounds, so one that has been made can seem unstable, most of all where that element is among its competing phases.", "r²SCAN can give a metal moments that are too large, or that the real one lacks, and can choose the wrong order."], "caution": "Some of these results are doubtful; see the notes after them.", "values": {"log_moment_slope_with_log_volume": 0.39, "hydrostatic_bulk_modulus_GPa": 208}, "structure": {"cell": {"a": 2.762, "c": 17.739}, "sites": [["Fe", "1a", 0, 0, 0], ["Fe", "1d", 0.5, 0.5, 0.5], ["Fe", "2g", 0, 0, 0.2076], ["Fe", "2g", 0, 0, 0.4126], ["Pt", "2h", 0.5, 0.5, 0.1032], ["Pt", "2h", 0.5, 0.5, 0.3131]], "relaxed_in": "r²SCAN", "starting_structure": "a guess, made by putting other elements into another crystal's structure, and relaxing or resizing it with learned potentials"}, "ground_state": {"method": "r²SCAN", "program": "dft", "energy_above_hull_meV_per_atom": 16, "magnetic_order": "ferromagnetic"}, "notes_on_the_results": {"notes": ["With 2% less and more volume (steps of 0.02 in ln V), and the shape and atoms relaxed, in the same magnetic order, the pressure changes by +4.35 and −3.98 GPa, which is a bulk modulus of 208 GPa. Each 1% of volume changes a by 0.30% and c by 0.40%.", "The integral of the spin density's size, which is 2.17 μB per atom, changes by −0.82% when squeezed and by +0.75% when stretched, so d ln m/d ln V is 0.39. The net moment changes by −0.064 and +0.054 μB per formula unit.", "Its elastic constants didn't settle whether the structure is mechanically stable, and these results are for it with its symmetry kept."]}, "run_times": {"this_property": ["r²SCAN relaxation in a fixed cell, 5 runs (10 atoms, 676 k-points, spin-polarised): from 18 s to 38 s (both of those: 3 steps) on 16 vCPUs (AMD EPYC), summing to 2.3 min."]}}